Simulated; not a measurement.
{"formula": "CaLa2CoO6", "space_group": "P2_1/c", "property": "refractive index and optical absorption", "method": {"name": "r²SCAN+U by independent particles, moved to HSE06's gap, without excitons, local fields, phonons or spin–orbit coupling", "program": "dft", "known_error": "We have no test on magnets, and in our tests on 54 other crystals with direct gaps over 1.2 eV, it missed the refractive index measured below the gap by 3% on average."}, "notes": ["In a magnet one shift for all transitions is crude, and those within an ion's own shell, which colour many such crystals, are missing. r²SCAN+U misplaces the f levels of La, so the transitions from or to them are unreliable.", "The onsets share the error of HSE06's gap. In our tests on 44 magnetic insulators of 3d metals, HSE06 missed the measured gap, mostly an edge of absorption, by 0.7 eV on average, and was usually too wide.", "Coordinates of k are in the reciprocal axes of the conventional cell.", "The remaining notes are on the crystal's structure and ground state.", "In our tests on oxides, the gap in r²SCAN with a U missed measured ones by 0.5 eV on average, and was about as often too wide as too narrow.", "r²SCAN+U can choose the wrong magnetic order, or give one to a crystal that really has none."], "caution": "The crystal's structure or ground state is in some doubt; see the notes after the results.", "values": {"refractive_index_at_long_wavelengths": 2.25, "electronic_permittivity": 5.05, "refractive_index_at_589_nm": 2.36, "refractive_index_at_589_nm_by_polarisation": {"at 51° from c": 2.34, "along b": 2.37, "at 16° from a": 2.37}, "birefringence_at_long_wavelengths": 0.033, "birefringence_at_589_nm": 0.037, "abbe_number": 13, "onset_of_direct_absorption_at_1_per_μm_eV": 3.21, "onset_above_band_gap_eV": 0.11, "onset_of_direct_absorption_at_10_per_μm_eV": 3.49, "direct_absorption_at_589_nm_per_μm": 0, "efficiency_of_an_ideal_solar_cell_0.5_μm_thick_by_direct_absorption_percent": 2.6}, "structure": {"cell": {"a": 5.622, "b": 5.716, "c": 9.727, "beta": 124.57}, "sites": [["Ca", "2a", 0, 0, 0], ["La", "4e", 0.2626, 0.0444, 0.7504], ["Co", "2d", 0.5, 0, 0.5], ["O", "4e", 0.1824, 0.0287, 0.2733], ["O", "4e", 0.2786, 0.6882, 0.0465], ["O", "4e", 0.3678, 0.2304, 0.0521]], "relaxed_in": "r²SCAN+U (U = 2.3 eV on Co)", "starting_structure": "a calculated one from the Open Quantum Materials Database"}, "ground_state": {"method": "r²SCAN+U", "program": "dft", "energy_above_hull_meV_per_atom": 36, "magnetic_order": "ferromagnetic", "kind_of_order_is_decided_in_this_method": false}, "notes_on_the_results": {"notes": ["Every transition is moved up by 1.14 eV, which makes the least direct gap 3.18 eV, as in HSE06. The band gap in HSE06 is 3.10 eV, and without a phonon or the flip of a spin nothing is absorbed between the two.", "The transition across r²SCAN+U's least direct gap, at the zone-boundary point k = (0.5, 0, 0), is forbidden or nearly so: its Kane energy 2|p|²/m is under 0.01 eV. No transition at that point up to 3.0 eV higher has a mean Kane energy of 1 eV.", "The polarisations' onsets lie close together: their spread, from where one reaches 1 per μm to where all do, is 0.04 eV.", "Up to 10 eV, the mean ε₂, smoothed by 0.1 eV, has peaks of 4.3 at 3.9 eV and 5.9 at 7.0 eV.", "Sunlight (AM1.5G) offers 1.3 mA/cm² above the band gap of 3.10 eV, of which a film 500 nm thick on a mirror, with no reflection at its front, absorbs 1.0 by direct transitions. With only the radiative loss of a perfect absorber with that gap, a film's efficiency would be 2.6%.", "The remaining notes are on the crystal's structure and ground state.", "The magnetic order is undecided, since the lowest states are too close to rank with confidence.", "The gap depends on the order: in r²SCAN+U and on the same k-points, another state, with opposed spins and no net moment, has a gap that is 0.06 eV wider."]}, "run_times": {"this_property": ["HSE06 single point with band energies (20 atoms, 36 k-points, bands at 6 k-points, spin-polarised): 1.7 min on 16 vCPUs (AMD EPYC).", "r²SCAN+U single point with independent-particle optics (20 atoms, 160 k-points, 80-point k-mesh for the optics, 211 bands, k·p interpolation between the k-points, spin-polarised): 85 s on 16 vCPUs (AMD EPYC).", "r²SCAN+U single point with independent-particle optics (20 atoms, 160 k-points, 1 k-point for the optics, 97 empty bands, spin-polarised): 88 s on 16 vCPUs (AMD EPYC).", "Together these used 74 vCPU-minutes."]}}